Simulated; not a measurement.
{"formula": "La6N5", "space_group": "C2/m", "property": "relaxed structure and formation energy", "method": {"name": "r²SCAN", "program": "dft", "known_error": "On compounds other than oxides and halides in our tests, it missed measured formation enthalpies by 0.06 eV per atom and volumes by 1.6% on average. Its competing phases and elements may have used any of our builds. Put on one zero, their energies agreed within 0.13 meV per atom in nine of ten, but about one magnetic run in fifty ended in another state."}, "notes": ["A learned potential took the relaxation's first steps, and DFT finished it. No distortion of lower symmetry was looked for, except any that an order of spins or orbitals brings, so the crystal may be unstable against one.", "The hull is built from a list of measured and predicted phases of these elements, in the same method. Most of those were relaxed by a learned potential and then loosely by DFT, which in a few left the potential's cell as it was.", "The states at the Fermi level are averaged over about 0.1 eV.", "A label such as La1 counts that element's sites, in the structure's order.", "The formation energy is relative to double hcp La and N₂ molecules.", "Our list of phases has no other structure of this formula, so none was compared.", "r²SCAN can give a metal moments that are too large, or that the real one lacks, and can choose the wrong order."], "values": {"formation_energy_eV_per_atom": -1.408, "energy_above_hull_meV_per_atom": 0, "cohesive_energy_eV_per_atom": 5.73, "band_gap_eV": 0.0, "states_at_fermi_level_per_eV_per_atom": 0.31, "unenhanced_sommerfeld_coefficient_mJ_per_K2_per_mol_of_atoms": 0.74, "density_g_per_cm3": 6.7, "volume_Å3_per_atom": 20.34, "magnetic_order": "ferromagnetic", "kind_of_order_is_decided_in_this_method": true, "net_moment_μB_per_formula_unit": 1.1, "dimensions_of_bonding": 3, "is_polar": false, "nearest_neighbours_Å": {"La–N": 2.47}, "neighbours": {"La1": "5 N (1 at 2.50, 2 at 2.62 and 2 at 2.73 Å) and 12 La at 3.65 to 3.98 Å", "La2": "5 N at 2.47 to 2.69 Å and 12 La at 3.63 to 3.98 Å", "N1": "6 La (2 at 2.50 and 4 at 2.69 Å)", "N2": "6 La (2 at 2.47, 2 at 2.69 and 2 at 2.73 Å)", "N3": "6 La (2 at 2.62, 2 at 2.63 and 2 at 2.64 Å)"}, "lowest_mixture_of_other_formulas": [{"formula": "La4N3", "space_group": "R-3m", "share_of_atoms": 0.636, "formation_energy_eV_per_atom": -1.336, "structure_is_from": "OQMD"}, {"formula": "LaN", "space_group": "I4mm", "share_of_atoms": 0.364, "formation_energy_eV_per_atom": -1.531, "structure_is_from": "our own calculations"}], "energy_above_that_mixture_meV_per_atom": -1}, "structure": {"cell": {"a": 6.51, "b": 11.267, "c": 6.49, "beta": 109.92}, "sites": [["La", "4i", 0.2329, 0, 0.7638], ["La", "8j", 0.2407, 0.1757, 0.2462], ["N", "2a", 0, 0, 0], ["N", "4g", 0, 0.3244, 0], ["N", "4h", 0, 0.1637, 0.5]], "relaxed_in": "r²SCAN", "before_relaxation": {"source": "a calculated one from the Alexandria database", "space_group": "C2/m", "cell": {"a": 6.518, "b": 11.267, "c": 6.497, "beta": 109.98}, "sites": [["La", "4i", 0.2325, 0, 0.7632], ["La", "8j", 0.2414, 0.1755, 0.246], ["N", "2a", 0, 0, 0], ["N", "4g", 0, 0.324, 0], ["N", "4h", 0, 0.164, 0.5]]}}, "notes_on_the_results": {"notes": ["Through its 5 N, each La shares edges with 8 La, and corners with 9 La (La–N–La 93 to 180°).", "The LaN in the mixture lies 12 meV per atom below a measured form, which is in space group Fm-3m (COD 1537959).", "The relaxed crystal is itself among the listed phases, one from Alexandria."]}, "run_times": {"relaxation_and_ground_state": ["The learned potential PET-MAD, first guess at the structure, which DFT may not use (11 atoms): 11 s on 4 vCPUs (AMD EPYC).", "r²SCAN single point, 2 runs (11 atoms): 15 s (36 k-points, spin-polarised) and 17 s (160 k-points, light settings) on 4 vCPUs (AMD EPYC).", "r²SCAN single point, 9 runs: from 11 s (11 atoms, 160 k-points, spin-polarised, light settings) to 37 s (22 atoms, 80 k-points, spin-polarised, light settings) on 16 vCPUs (AMD EPYC), summing to 3.3 min.", "r²SCAN relaxation, 2 runs (11 atoms, 192 k-points, 5 steps): 20 s and 30 s (spin-polarised) on 16 vCPUs (AMD EPYC).", "r²SCAN single point with band energies (11 atoms, 448 k-points, bands at 282 k-points, spin-polarised): 42 s on 16 vCPUs (AMD EPYC).", "Together these used 80 vCPU-minutes."]}}